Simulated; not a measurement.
{"series": "Bi in conducting carbides, on a non-metal's site", "what_changes": "the host", "about": "These values are gathered from the members' own records, and the series may have further members that aren't given here. A pair of members is compared in the methods that have both. The methods disagree on it if two put it in opposite orders, each by more than any stated margin, and it's otherwise too close to tell if one is within that margin. Signs are counted likewise. A percentage is null where the mean size is within the margin. Agreement between methods doesn't show that they're right.", "quantities": [{"quantity": "the solution energy from the guest's element, with the replaced atom going to its own pure element, in eV", "methods_and_checks": [{"for": ["TiC (C site)", "Ti₂AlC (C site)", "Ti₃SiC₂ (C site)", "Ti₃SiC₂ (Si site)", "V₂AlC (C site)", "ZrC (C site)", "NbC (C site)", "Mo₂C (C site)", "hexagonal MoC (C site)", "HfC (C site)", "TaC (C site)", "Ta₂AlC (C site)", "Ta₂C (C site)", "WC (C site)", "W₂C (C site)"], "about": "Calculated in the DFT code at 0 K, at r²SCAN's structures, which began from a learned potential's search. The other methods are single points. These solution energies haven't been checked against measurements."}, {"for": ["VC (C site)"], "about": "The other methods are single points. These solution energies haven't been checked against measurements."}], "members": [{"member": "TiC (C site)", "r²SCAN": 8.35, "PBEsol": 7.9, "RPBE": 7.97, "optB86b-vdW": 8.01}, {"member": "Ti₂AlC (C site)", "r²SCAN": 8.57, "PBEsol": 8.07, "RPBE": 8.14, "optB86b-vdW": 8.06}, {"member": "Ti₃SiC₂ (C site)", "r²SCAN": 8.59, "PBEsol": 8.28, "RPBE": 8.26, "optB86b-vdW": 8.27}, {"member": "Ti₃SiC₂ (Si site)", "r²SCAN": 1.25, "PBEsol": 1.24, "RPBE": 1.33, "optB86b-vdW": 1.24}, {"member": "VC (C site)"}, {"member": "V₂AlC (C site)", "r²SCAN": 10.7, "PBEsol": 10.23, "RPBE": 10.05, "optB86b-vdW": 10.08}, {"member": "ZrC (C site)", "r²SCAN": 6.8, "PBEsol": 6.51, "RPBE": 6.72, "optB86b-vdW": 6.68}, {"member": "NbC (C site)", "note": "Its own record lists a doubt.", "r²SCAN": 9.01, "PBEsol": 8.71, "RPBE": 8.79, "optB86b-vdW": 8.76}, {"member": "Mo₂C (C site)", "r²SCAN": 8.93, "PBEsol": 8.95, "RPBE": 8.89, "optB86b-vdW": 8.77}, {"member": "hexagonal MoC (C site)", "r²SCAN": 10.09, "PBEsol": 9.84, "RPBE": 9.82, "optB86b-vdW": 9.8}, {"member": "HfC (C site)", "r²SCAN": 8.08, "PBEsol": 7.7, "RPBE": 7.82, "optB86b-vdW": 7.84}, {"member": "TaC (C site)", "note": "Its own record lists a doubt.", "r²SCAN": 10.63, "PBEsol": 10.18, "RPBE": 10.3, "optB86b-vdW": 10.22}, {"member": "Ta₂AlC (C site)", "r²SCAN": 11.34, "PBEsol": 10.76, "RPBE": 10.82, "optB86b-vdW": 10.69}, {"member": "Ta₂C (C site)", "r²SCAN": 11.39, "PBEsol": 10.74, "RPBE": 10.92, "optB86b-vdW": 10.76}, {"member": "WC (C site)", "r²SCAN": 11.84, "PBEsol": 11.45, "RPBE": 11.49, "optB86b-vdW": 11.44}, {"member": "W₂C (C site)", "r²SCAN": 9.38, "PBEsol": 9.27, "RPBE": 9.29, "optB86b-vdW": 9.04}]}, {"quantity": "the migration barrier of the guest and a vacancy as a pair, along the easiest direction, in eV", "methods_and_checks": [{"for": ["TiC (C site)", "Ti₃SiC₂ (Si site)", "ZrC (C site)", "NbC (C site)", "hexagonal MoC (C site)", "HfC (C site)", "TaC (C site)", "WC (C site)"], "about": "Calculated in the DFT code at 0 K, at r²SCAN's structures, which began from a learned potential's search. The other methods are single points. In compounds, activation energies were on average 51% off the measured ones, and 9 of 10 were too high. That misses our mark for the values."}, {"for": ["VC (C site)"], "about": "The other methods are single points. In compounds, activation energies were on average 51% off the measured ones, and 9 of 10 were too high. That misses our mark for the values."}], "members": [{"member": "TiC (C site)", "r²SCAN": 3.18, "PBEsol": 3.15, "RPBE": 2.88, "optB86b-vdW": 3.16}, {"member": "Ti₃SiC₂ (Si site)", "r²SCAN": 0.74, "PBEsol": 0.84, "RPBE": 0.73, "optB86b-vdW": 0.8}, {"member": "VC (C site)"}, {"member": "ZrC (C site)", "r²SCAN": 3.65, "PBEsol": 3.57, "RPBE": 3.31, "optB86b-vdW": 3.63}, {"member": "NbC (C site)", "note": "Its own record lists a doubt.", "r²SCAN": 3.39, "PBEsol": 3.53, "RPBE": 3.12, "optB86b-vdW": 3.52}, {"member": "hexagonal MoC (C site)", "r²SCAN": 3.77, "PBEsol": 3.66, "RPBE": 3.53, "optB86b-vdW": 3.57}, {"member": "HfC (C site)", "r²SCAN": 4.06, "PBEsol": 3.88, "RPBE": 3.71, "optB86b-vdW": 3.98}, {"member": "TaC (C site)", "note": "Its own record lists a doubt.", "r²SCAN": 4.0, "PBEsol": 4.05, "RPBE": 3.7, "optB86b-vdW": 4.02}, {"member": "WC (C site)", "r²SCAN": 4.34, "PBEsol": 4.12, "RPBE": 4.03, "optB86b-vdW": 4.05}]}, {"quantity": "the activation energy at a fixed concentration of vacancies, in eV", "methods_and_checks": [{"for": ["TiC (C site)", "Ti₃SiC₂ (Si site)", "ZrC (C site)", "NbC (C site)", "hexagonal MoC (C site)", "HfC (C site)", "TaC (C site)", "WC (C site)"], "about": "Calculated in the DFT code at 0 K, at r²SCAN's structures, which began from a learned potential's search. The other methods are single points. In compounds, activation energies were on average 51% off the measured ones, and 9 of 10 were too high. That misses our mark for the values."}, {"for": ["VC (C site)"], "about": "The other methods are single points. In compounds, activation energies were on average 51% off the measured ones, and 9 of 10 were too high. That misses our mark for the values."}], "members": [{"member": "TiC (C site)", "r²SCAN": 3.02, "PBEsol": 2.99, "RPBE": 2.72, "optB86b-vdW": 2.99}, {"member": "Ti₃SiC₂ (Si site)", "r²SCAN": 0.63, "PBEsol": 0.71, "RPBE": 0.62, "optB86b-vdW": 0.67}, {"member": "VC (C site)"}, {"member": "ZrC (C site)", "r²SCAN": 3.42, "PBEsol": 3.35, "RPBE": 3.09, "optB86b-vdW": 3.41}, {"member": "NbC (C site)", "note": "Its own record lists a doubt.", "r²SCAN": 3.37, "PBEsol": 3.48, "RPBE": 3.12, "optB86b-vdW": 3.41}, {"member": "hexagonal MoC (C site)", "r²SCAN": 3.28, "PBEsol": 3.26, "RPBE": 3.08, "optB86b-vdW": 3.17}, {"member": "HfC (C site)", "r²SCAN": 3.85, "PBEsol": 3.68, "RPBE": 3.52, "optB86b-vdW": 3.78}, {"member": "TaC (C site)", "note": "Its own record lists a doubt.", "r²SCAN": 3.48, "PBEsol": 3.58, "RPBE": 3.22, "optB86b-vdW": 3.48}, {"member": "WC (C site)", "r²SCAN": 3.98, "PBEsol": 3.8, "RPBE": 3.67, "optB86b-vdW": 3.72}]}, {"quantity": "the binding energy of the lowest pair of the guest and a vacancy, positive where they attract, in eV", "methods_and_checks": [{"for": ["TiC (C site)", "Ti₃SiC₂ (Si site)", "ZrC (C site)", "NbC (C site)", "hexagonal MoC (C site)", "HfC (C site)", "TaC (C site)", "WC (C site)"], "about": "Calculated in the DFT code at 0 K, at r²SCAN's structures, which began from a learned potential's search. The other methods are single points. In compounds, activation energies were on average 51% off the measured ones, and 9 of 10 were too high. That misses our mark for the values."}, {"for": ["VC (C site)"], "about": "The other methods are single points. In compounds, activation energies were on average 51% off the measured ones, and 9 of 10 were too high. That misses our mark for the values."}], "members": [{"member": "TiC (C site)", "r²SCAN": 0.16, "PBEsol": 0.16, "RPBE": 0.16, "optB86b-vdW": 0.16}, {"member": "Ti₃SiC₂ (Si site)", "r²SCAN": 0.11, "PBEsol": 0.13, "RPBE": 0.11, "optB86b-vdW": 0.13}, {"member": "VC (C site)"}, {"member": "ZrC (C site)", "r²SCAN": 0.23, "PBEsol": 0.23, "RPBE": 0.22, "optB86b-vdW": 0.22}, {"member": "NbC (C site)", "note": "Its own record lists a doubt.", "r²SCAN": 0.02, "PBEsol": 0.05, "RPBE": 0.0, "optB86b-vdW": 0.11}, {"member": "hexagonal MoC (C site)", "r²SCAN": 0.49, "PBEsol": 0.4, "RPBE": 0.46, "optB86b-vdW": 0.41}, {"member": "HfC (C site)", "r²SCAN": 0.21, "PBEsol": 0.2, "RPBE": 0.19, "optB86b-vdW": 0.2}, {"member": "TaC (C site)", "note": "Its own record lists a doubt.", "r²SCAN": 0.52, "PBEsol": 0.47, "RPBE": 0.47, "optB86b-vdW": 0.54}, {"member": "WC (C site)", "r²SCAN": 0.36, "PBEsol": 0.33, "RPBE": 0.35, "optB86b-vdW": 0.33}]}]}